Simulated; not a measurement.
{"material": "amorphous Si₀.₆Al₀.₄O₁.₈ on GaN", "family": "amorphous insulators on GaN and silicon carbide", "design": {"channel": "GaN", "host": "Si", "guest": "Al", "share": 0.4, "nitrogen": 0}, "what": "one periodic stack of amorphous Si₀.₆Al₀.₄O₁.₈ and GaN(0001), with two interfaces", "formula": "Al18Ga120H18N120O90Si27", "method": "Quenched from the melt with the learned potential PET-MAD, and partly relaxed in r²SCAN with the channel's inner planes held. The barriers use this stack's line-up, HSE06 edges for the channel, and dielectric-dependent PBE0 edges for the vibrating glass. The channel is two mirrored halves, whose backs are capped with hydrogen and face each other across a gap.", "check_against_measurements": {"summary": "Barriers for holes were compared with 18 photoemission values from three groups, mostly of simple oxides on GaN. A change of insulator within one group's values was 0.63 eV off, against 1.03 eV for predicting no change, but among the metal oxides alone it was hardly better than predicting no change. Barriers for electrons failed the same check (1.6 eV off, no better than no change), and oxynitrides, the interface's own dipole and the other properties are unchecked.", "properties": {"barrier for holes": {"bar": "missed, with an error in a change of 0.63 eV, where 0.5 was allowed and predicting no change gives 1.03", "least_change_taken_as_resolved": "0.65 eV"}}, "failed": {"barrier for electrons": "an error in a change of 1.63 eV, against a bar of 0.50 and 1.60 for predicting no change"}}, "caveats": ["The hybrid's gaps of these glasses can miss those of real films by about 2 eV either way. Silica's is 9.9 eV against a measured 8.9 (Afanas'ev and Stesmans, 2000), and MgO's barriers on GaN are 2.3 eV for holes and 0.1 for electrons, against a measured 1.2 and 2.8 (Supardan and colleagues, 2019)."], "caution": "Some of these results are doubtful; see the notes after them.", "against_photoemission": "This very pair wasn't compared. In the check's SiO₂ on GaN, the barrier for holes is within 0.1 eV of the median of 2 series of measurements (whose values span 1.2 eV). This design may miss by another amount.", "quench_ps": 13.8, "barriers_ev": {"electrons": 2.893, "holes": 2.661}, "r2scan_gap_at_one_k_point_ev": 1.931, "largest_force_left_ev_angstrom": 0.119, "structure_from_learned_potential": {"lattice_angstrom": [[9.567, 5.524, 0.0], [-9.567, 5.524, 0.0], [0.0, 0.0, 46.685]], "sites_fractional": [["Ga", 0.0075, 0.5072, 0.5995], ["Ga", 0.1716, 0.8378, 0.5976], ["Ga", 0.9999, 0.0045, 0.6003], ["Ga", 0.1839, 0.3427, 0.602], ["Ga", 0.34, 0.6708, 0.598], ["Ga", 0.3368, 0.1665, 0.5989], ["Ga", 0.5111, 0.5065, 0.6004], ["Ga", 0.6743, 0.8383, 0.6016], ["Ga", 0.5074, 0.0066, 0.6017], ["Ga", 0.6821, 0.3425, 0.6045], ["Ga", 0.8376, 0.6725, 0.6021], ["Ga", 0.84, 0.1694, 0.6039], ["N", 0.1708, 0.6716, 0.5853], ["N", 0.3389, 0.0024, 0.5857], ["N", 0.1715, 0.1716, 0.5872], ["N", 0.3432, 0.5046, 0.5863], ["N", 0.5062, 0.8398, 0.5875], ["N", 0.5085, 0.3339, 0.589], ["N", 0.6743, 0.6713, 0.5866], ["N", 0.8383, 0.0063, 0.5858], ["N", 0.6749, 0.174, 0.5888], ["N", 0.8409, 0.5066, 0.5868], ["N", 0.0047, 0.8393, 0.5876], ["N", 0.0122, 0.3405, 0.5897], ["Ga", 0.1665, 0.6667, 0.5443], ["Ga", 0.3347, 0.0003, 0.5446], ["Ga", 0.1666, 0.1671, 0.5454], ["Ga", 0.3342, 0.4997, 0.545], ["Ga", 0.5019, 0.8352, 0.5456], ["Ga", 0.5023, 0.3336, 0.5462], ["Ga", 0.6681, 0.6679, 0.5455], ["Ga", 0.8335, 0.001, 0.5453], ["Ga", 0.6685, 0.1684, 0.5467], ["Ga", 0.8335, 0.5006, 0.5456], ["Ga", 0.9995, 0.8338, 0.5455], ["Ga", 0.0012, 0.3332, 0.5465], ["N", 0.0, 0.5, 0.5317], ["N", 0.1667, 0.8333, 0.5317], ["N", 0.0, 0.0, 0.5317], ["N", 0.1667, 0.3333, 0.5317], ["N", 0.3333, 0.6667, 0.5317], ["N", 0.3333, 0.1667, 0.5317], ["N", 0.5, 0.5, 0.5317], ["N", 0.6667, 0.8333, 0.5317], ["N", 0.5, 0.0, 0.5317], ["N", 0.6667, 0.3333, 0.5317], ["N", 0.8333, 0.6667, 0.5317], ["N", 0.8333, 0.1667, 0.5317], ["Ga", 0.0, 0.5, 0.4897], ["Ga", 0.1667, 0.8333, 0.4897], ["Ga", 0.0, 0.0, 0.4897], ["Ga", 0.1667, 0.3333, 0.4897], ["Ga", 0.3333, 0.6667, 0.4897], ["Ga", 0.3333, 0.1667, 0.4897], ["Ga", 0.5, 0.5, 0.4897], ["Ga", 0.6667, 0.8333, 0.4897], ["Ga", 0.5, 0.0, 0.4897], ["Ga", 0.6667, 0.3333, 0.4897], ["Ga", 0.8333, 0.6667, 0.4897], ["Ga", 0.8333, 0.1667, 0.4897], ["N", 0.1667, 0.6667, 0.476], ["N", 0.3333, 1.0, 0.476], ["N", 0.1667, 0.1667, 0.476], ["N", 0.3333, 0.5, 0.476], ["N", 0.5, 0.8333, 0.476], ["N", 0.5, 0.3333, 0.476], ["N", 0.6667, 0.6667, 0.476], ["N", 0.8333, 1.0, 0.476], ["N", 0.6667, 0.1667, 0.476], ["N", 0.8333, 0.5, 0.476], ["N", 0.0, 0.8333, 0.476], ["N", 1.0, 0.3333, 0.476], ["Ga", 0.1667, 0.6667, 0.4341], ["Ga", 0.3333, 1.0, 0.4341], ["Ga", 0.1667, 0.1667, 0.4341], ["Ga", 0.3333, 0.5, 0.4341], ["Ga", 0.5, 0.8333, 0.4341], ["Ga", 0.5, 0.3333, 0.4341], ["Ga", 0.6667, 0.6667, 0.4341], ["Ga", 0.8333, 1.0, 0.4341], ["Ga", 0.6667, 0.1667, 0.4341], ["Ga", 0.8333, 0.5, 0.4341], ["Ga", 0.0, 0.8333, 0.4341], ["Ga", 1.0, 0.3333, 0.4341], ["N", 0.0, 0.5, 0.4204], ["N", 0.1667, 0.8333, 0.4204], ["N", 0.0, 0.0, 0.4204], ["N", 0.1667, 0.3333, 0.4204], ["N", 0.3333, 0.6667, 0.4204], ["N", 0.3333, 0.1667, 0.4204], ["N", 0.5, 0.5, 0.4204], ["N", 0.6667, 0.8333, 0.4204], ["N", 0.5, 0.0, 0.4204], ["N", 0.6667, 0.3333, 0.4204], ["N", 0.8333, 0.6667, 0.4204], ["N", 0.8333, 0.1667, 0.4204], ["Ga", 0.0, 0.5, 0.3785], ["Ga", 0.1667, 0.8333, 0.3785], ["Ga", 0.0, 0.0, 0.3785], ["Ga", 0.1667, 0.3333, 0.3785], ["Ga", 0.3333, 0.6667, 0.3785], ["Ga", 0.3333, 0.1667, 0.3785], ["Ga", 0.5, 0.5, 0.3785], ["Ga", 0.6667, 0.8333, 0.3785], ["Ga", 0.5, 0.0, 0.3785], ["Ga", 0.6667, 0.3333, 0.3785], ["Ga", 0.8333, 0.6667, 0.3785], ["Ga", 0.8333, 0.1667, 0.3785], ["N", 0.1667, 0.6667, 0.3648], ["N", 0.3333, 1.0, 0.3648], ["N", 0.1667, 0.1667, 0.3648], ["N", 0.3333, 0.5, 0.3648], ["N", 0.5, 0.8333, 0.3648], ["N", 0.5, 0.3333, 0.3648], ["N", 0.6667, 0.6667, 0.3648], ["N", 0.8333, 1.0, 0.3648], ["N", 0.6667, 0.1667, 0.3648], ["N", 0.8333, 0.5, 0.3648], ["N", 0.0, 0.8333, 0.3648], ["N", 1.0, 0.3333, 0.3648], ["H", 0.3333, 1.0, 0.3429], ["H", 0.1667, 0.1667, 0.3429], ["H", 0.3333, 0.5, 0.3429], ["H", 0.5, 0.8333, 0.3429], ["H", 0.6667, 0.6667, 0.3429], ["H", 0.6667, 0.1667, 0.3429], ["H", 0.8333, 0.5, 0.3429], ["H", 0.0, 0.8333, 0.3429], ["H", 1.0, 0.3333, 0.3429], ["Ga", 0.9988, 0.4935, 0.9988], ["Ga", 0.1691, 0.8362, 0.9981], ["Ga", 0.9892, 0.9874, 0.0008], ["Ga", 0.1524, 0.3138, 0.9969], ["Ga", 0.3432, 0.6646, 0.0005], ["Ga", 0.3345, 0.1616, 0.0009], ["Ga", 0.4952, 0.4946, 0.0031], ["Ga", 0.6441, 0.8174, 0.001], ["Ga", 0.5039, 0.0002, 0.0021], ["Ga", 0.6738, 0.3339, 0.0049], ["Ga", 0.8281, 0.6608, 0.9973], ["Ga", 0.8296, 0.1592, 0.0005], ["N", 0.1707, 0.6659, 0.0103], ["N", 0.3356, 0.9978, 0.0141], ["N", 0.1637, 0.1554, 0.013], ["N", 0.3201, 0.4844, 0.0129], ["N", 0.4941, 0.8333, 0.017], ["N", 0.4994, 0.328, 0.0149], ["N", 0.6645, 0.6625, 0.0138], ["N", 0.8188, 0.9882, 0.014], ["N", 0.6699, 0.1655, 0.0156], ["N", 0.8381, 0.5047, 0.0146], ["N", 0.9965, 0.824, 0.0125], ["N", 0.9972, 0.3251, 0.014], ["Ga", 0.1674, 0.667, 0.0541], ["Ga", 0.3335, 0.9994, 0.0558], ["Ga", 0.1664, 0.166, 0.0551], ["Ga", 0.33, 0.4972, 0.0552], ["Ga", 0.4998, 0.8334, 0.0572], ["Ga", 0.4994, 0.3321, 0.0565], ["Ga", 0.668, 0.6672, 0.0557], ["Ga", 0.831, 0.9988, 0.0556], ["Ga", 0.6677, 0.1659, 0.0567], ["Ga", 0.8354, 0.5025, 0.0558], ["Ga", 0.9994, 0.8315, 0.0548], ["Ga", 0.0002, 0.3324, 0.0553], ["N", 0.0, 0.5, 0.0693], ["N", 0.1667, 0.8333, 0.0693], ["N", 0.0, 0.0, 0.0693], ["N", 0.1667, 0.3333, 0.0693], ["N", 0.3333, 0.6667, 0.0693], ["N", 0.3333, 0.1667, 0.0693], ["N", 0.5, 0.5, 0.0693], ["N", 0.6667, 0.8333, 0.0693], ["N", 0.5, 0.0, 0.0693], ["N", 0.6667, 0.3333, 0.0693], ["N", 0.8333, 0.6667, 0.0693], ["N", 0.8333, 0.1667, 0.0693], ["Ga", 0.0, 0.5, 0.1113], ["Ga", 0.1667, 0.8333, 0.1113], ["Ga", 0.0, 0.0, 0.1113], ["Ga", 0.1667, 0.3333, 0.1113], ["Ga", 0.3333, 0.6667, 0.1113], ["Ga", 0.3333, 0.1667, 0.1113], ["Ga", 0.5, 0.5, 0.1113], ["Ga", 0.6667, 0.8333, 0.1113], ["Ga", 0.5, 0.0, 0.1113], ["Ga", 0.6667, 0.3333, 0.1113], ["Ga", 0.8333, 0.6667, 0.1113], ["Ga", 0.8333, 0.1667, 0.1113], ["N", 0.1667, 0.6667, 0.125], ["N", 0.3333, 1.0, 0.125], ["N", 0.1667, 0.1667, 0.125], ["N", 0.3333, 0.5, 0.125], ["N", 0.5, 0.8333, 0.125], ["N", 0.5, 0.3333, 0.125], ["N", 0.6667, 0.6667, 0.125], ["N", 0.8333, 1.0, 0.125], ["N", 0.6667, 0.1667, 0.125], ["N", 0.8333, 0.5, 0.125], ["N", 0.0, 0.8333, 0.125], ["N", 1.0, 0.3333, 0.125], ["Ga", 0.1667, 0.6667, 0.1669], ["Ga", 0.3333, 1.0, 0.1669], ["Ga", 0.1667, 0.1667, 0.1669], ["Ga", 0.3333, 0.5, 0.1669], ["Ga", 0.5, 0.8333, 0.1669], ["Ga", 0.5, 0.3333, 0.1669], ["Ga", 0.6667, 0.6667, 0.1669], ["Ga", 0.8333, 1.0, 0.1669], ["Ga", 0.6667, 0.1667, 0.1669], ["Ga", 0.8333, 0.5, 0.1669], ["Ga", 0.0, 0.8333, 0.1669], ["Ga", 1.0, 0.3333, 0.1669], ["N", 0.0, 0.5, 0.1806], ["N", 0.1667, 0.8333, 0.1806], ["N", 0.0, 0.0, 0.1806], ["N", 0.1667, 0.3333, 0.1806], ["N", 0.3333, 0.6667, 0.1806], ["N", 0.3333, 0.1667, 0.1806], ["N", 0.5, 0.5, 0.1806], ["N", 0.6667, 0.8333, 0.1806], ["N", 0.5, 0.0, 0.1806], ["N", 0.6667, 0.3333, 0.1806], ["N", 0.8333, 0.6667, 0.1806], ["N", 0.8333, 0.1667, 0.1806], ["Ga", 0.0, 0.5, 0.2225], ["Ga", 0.1667, 0.8333, 0.2225], ["Ga", 0.0, 0.0, 0.2225], ["Ga", 0.1667, 0.3333, 0.2225], ["Ga", 0.3333, 0.6667, 0.2225], ["Ga", 0.3333, 0.1667, 0.2225], ["Ga", 0.5, 0.5, 0.2225], ["Ga", 0.6667, 0.8333, 0.2225], ["Ga", 0.5, 0.0, 0.2225], ["Ga", 0.6667, 0.3333, 0.2225], ["Ga", 0.8333, 0.6667, 0.2225], ["Ga", 0.8333, 0.1667, 0.2225], ["N", 0.1667, 0.6667, 0.2362], ["N", 0.3333, 1.0, 0.2362], ["N", 0.1667, 0.1667, 0.2362], ["N", 0.3333, 0.5, 0.2362], ["N", 0.5, 0.8333, 0.2362], ["N", 0.5, 0.3333, 0.2362], ["N", 0.6667, 0.6667, 0.2362], ["N", 0.8333, 1.0, 0.2362], ["N", 0.6667, 0.1667, 0.2362], ["N", 0.8333, 0.5, 0.2362], ["N", 0.0, 0.8333, 0.2362], ["N", 1.0, 0.3333, 0.2362], ["H", 0.3333, 1.0, 0.2581], ["H", 0.1667, 0.1667, 0.2581], ["H", 0.3333, 0.5, 0.2581], ["H", 0.5, 0.8333, 0.2581], ["H", 0.6667, 0.6667, 0.2581], ["H", 0.6667, 0.1667, 0.2581], ["H", 0.8333, 0.5, 0.2581], ["H", 0.0, 0.8333, 0.2581], ["H", 1.0, 0.3333, 0.2581], ["O", 0.6133, 0.9316, 0.915], ["O", 0.3364, 0.4378, 0.9214], ["O", 0.3164, 0.5305, 0.8671], ["O", 0.1913, 0.903, 0.9611], ["O", 0.2389, 0.3262, 0.732], ["O", 0.026, 0.5605, 0.6412], ["O", 0.3217, 0.1079, 0.862], ["Al", 0.1626, 0.1513, 0.6546], ["Si", 0.5574, 0.0235, 0.9319], ["O", 0.4303, 0.3762, 0.8333], ["Si", 0.5577, 0.7771, 0.9024], ["O", 0.8616, 0.0195, 0.854], ["Al", 0.4552, 0.5749, 0.9434], ["O", 0.4412, 0.9927, 0.7882], ["O", 0.322, 0.6037, 0.7359], ["O", 0.8494, 0.1572, 0.6417], ["Al", 0.2449, 0.2073, 0.7611], ["O", 0.3657, 0.9157, 0.7355], ["O", 0.8189, 0.4446, 0.8187], ["Si", 0.5737, 0.1136, 0.8027], ["Si", 0.3602, 0.4344, 0.812], ["Al", 0.9482, 0.8517, 0.7467], ["Si", 0.1904, 0.6803, 0.6513], ["Si", 0.6899, 0.8482, 0.7713], ["O", 0.123, 0.1746, 0.6881], ["O", 0.6632, 0.4633, 0.7783], ["O", 0.558, 0.9979, 0.9655], ["Si", 0.9239, 0.5669, 0.7231], ["O", 0.2515, 0.076, 0.7811], ["O", 0.765, 0.917, 0.8029], ["O", 0.8621, 0.6676, 0.6407], ["O", 0.2264, 0.6961, 0.6843], ["O", 0.0978, 0.9366, 0.7283], ["O", 0.4768, 0.0259, 0.6397], ["Al", 0.8028, 0.0795, 0.8243], ["Si", 0.1856, 0.0569, 0.881], ["Al", 0.5374, 0.34, 0.9512], ["Si", 0.0722, 0.2958, 0.7924], ["Al", 0.3796, 0.4834, 0.7447], ["O", 0.6211, 0.6832, 0.9218], ["O", 0.6582, 0.1896, 0.9225], ["O", 0.865, 0.4081, 0.9082], ["O", 0.3711, 0.3936, 0.7774], ["Al", 0.2714, 0.9933, 0.7218], ["O", 0.1166, 0.1566, 0.8764], ["Si", 0.4729, 0.3061, 0.7125], ["Si", 0.1072, 0.2777, 0.7096], ["O", 0.3966, 0.6791, 0.915], ["Al", 0.1711, 0.5843, 0.7564], ["O", 0.68, 0.3303, 0.9655], ["O", 0.5687, 0.7706, 0.8689], ["O", 0.5235, 0.5108, 0.6388], ["O", 0.6385, 0.6879, 0.7653], ["Si", 0.9654, 0.5311, 0.8355], ["Si", 0.2317, 0.7512, 0.8132], ["Al", 0.8309, 0.0014, 0.6548], ["O", 0.3889, 0.5397, 0.6835], ["O", 0.1065, 0.244, 0.9595], ["O", 0.6372, 0.4444, 0.9205], ["O", 0.9155, 0.2287, 0.886], ["Si", 0.2859, 0.5178, 0.9001], ["O", 0.387, 0.1716, 0.9595], ["O", 0.4009, 0.987, 0.9231], ["O", 0.8476, 0.6636, 0.7353], ["Si", 0.6915, 0.3671, 0.7975], ["O", 0.1871, 0.8668, 0.8144], ["Si", 0.4178, 0.8797, 0.7636], ["O", 0.5977, 0.2751, 0.7145], ["O", 0.1249, 0.4744, 0.9061], ["O", 0.6104, 0.3074, 0.868], ["Si", 0.3316, 0.9963, 0.6529], ["O", 0.8969, 0.5559, 0.6887], ["Al", 0.2671, 0.5754, 0.6983], ["O", 0.8445, 0.1665, 0.9583], ["O", 0.9207, 0.2273, 0.8076], ["Si", 0.1278, 0.9611, 0.8001], ["Si", 0.8673, 0.5374, 0.6544], ["Al", 0.463, 0.2558, 0.8483], ["O", 0.0797, 0.6415, 0.7355], ["O", 0.4981, 0.4642, 0.9642], ["O", 0.4234, 0.3235, 0.6808], ["O", 0.9301, 0.972, 0.9642], ["O", 0.843, 0.6817, 0.9007], ["O", 0.8423, 0.4188, 0.7385], ["Si", 0.9562, 0.1096, 0.8824], ["Si", 0.8205, 0.0498, 0.7215], ["O", 0.8278, 0.7546, 0.8472], ["Si", 0.4006, 0.4366, 0.6613], ["O", 0.2517, 0.3308, 0.641], ["O", 0.2845, 0.7377, 0.7792], ["O", 0.8167, 0.9275, 0.7463], ["O", 0.0855, 0.1763, 0.7756], ["Al", 0.4246, 0.6738, 0.8455], ["O", 0.9755, 0.8532, 0.7838], ["O", 0.6831, 0.2323, 0.7778], ["O", 0.0874, 0.6017, 0.8122], ["O", 0.3092, 0.005, 0.6856], ["O", 0.9918, 0.4296, 0.8554], ["O", 0.7022, 0.8525, 0.6388], ["O", 0.29, 0.6366, 0.6353], ["O", 0.9655, 0.1889, 0.7274], ["O", 0.0666, 0.0122, 0.8256], ["Al", 0.8228, 0.3186, 0.9464], ["O", 0.1124, 0.416, 0.6981], ["O", 0.2225, 0.0702, 0.9153], ["O", 0.8097, 0.9781, 0.6918], ["O", 0.478, 0.6911, 0.9718], ["O", 0.5597, 0.871, 0.7653], ["O", 0.9683, 0.4555, 0.9618], ["O", 0.3441, 0.7703, 0.8361], ["O", 0.3503, 0.18, 0.732], ["Al", 0.6761, 0.5676, 0.7506], ["O", 0.5234, 0.4642, 0.729], ["Si", 0.7349, 0.6217, 0.9264], ["Al", 0.7094, 0.2481, 0.7363], ["Al", 0.685, 0.3331, 0.8995], ["Si", 0.9273, 0.7472, 0.871], ["O", 0.6437, 0.068, 0.8263], ["O", 0.926, 0.0515, 0.9152], ["Al", 0.889, 0.8992, 0.8263], ["Si", 0.9604, 0.1127, 0.948], ["O", 0.7489, 0.3894, 0.6419], ["O", 0.2811, 0.1015, 0.6379], ["O", 0.2086, 0.8337, 0.6394], ["O", 0.0637, 0.894, 0.8783], ["O", 0.5491, 0.2402, 0.8149], ["O", 0.9754, 0.6422, 0.8588], ["O", 0.002, 0.0259, 0.64], ["O", 0.0997, 0.4246, 0.7716], ["Si", 0.2924, 0.0229, 0.9394], ["O", 0.4394, 0.6025, 0.8134], ["Si", 0.9816, 0.3942, 0.8887], ["O", 0.7949, 0.6494, 0.958], ["O", 0.1932, 0.3616, 0.8171], ["O", 0.7063, 0.093, 0.7299]]}, "structure_after_r2scan": {"lattice_angstrom": [[9.567, 5.524, 0.0], [-9.567, 5.524, 0.0], [0.0, 0.0, 46.685]], "sites_fractional": [["Ga", 0.0032, 0.5047, 0.5991], ["Ga", 0.1686, 0.8358, 0.5972], ["Ga", 0.9961, 0.0016, 0.5998], ["Ga", 0.1789, 0.34, 0.6016], ["Ga", 0.336, 0.6684, 0.5983], ["Ga", 0.333, 0.1644, 0.5988], ["Ga", 0.5072, 0.5044, 0.6006], ["Ga", 0.6699, 0.8357, 0.6013], ["Ga", 0.5035, 0.0046, 0.602], ["Ga", 0.6774, 0.3398, 0.604], ["Ga", 0.8345, 0.6703, 0.6016], ["Ga", 0.8363, 0.1671, 0.6037], ["N", 0.1673, 0.6694, 0.5853], ["N", 0.3359, 0.0009, 0.5857], ["N", 0.1681, 0.1695, 0.587], ["N", 0.3396, 0.5028, 0.5865], ["N", 0.5018, 0.8376, 0.5877], ["N", 0.5047, 0.3321, 0.589], ["N", 0.6706, 0.6688, 0.5867], ["N", 0.8348, 0.0039, 0.5857], ["N", 0.671, 0.1714, 0.5889], ["N", 0.8374, 0.5042, 0.5866], ["N", 0.0018, 0.8369, 0.5874], ["N", 0.0082, 0.3383, 0.5895], ["Ga", 0.1663, 0.6665, 0.5442], ["Ga", 0.3346, 0.0003, 0.5445], ["Ga", 0.1662, 0.167, 0.5453], ["Ga", 0.334, 0.4997, 0.545], ["Ga", 0.5013, 0.835, 0.5457], ["Ga", 0.5019, 0.3335, 0.5462], ["Ga", 0.6675, 0.6675, 0.5455], ["Ga", 0.833, 0.0007, 0.5452], ["Ga", 0.6677, 0.1678, 0.5467], ["Ga", 0.8331, 0.5004, 0.5454], ["Ga", 0.9991, 0.8335, 0.5453], ["Ga", 0.0006, 0.3329, 0.5463], ["N", 0.0, 0.5, 0.5317], ["N", 0.1667, 0.8333, 0.5317], ["N", 0.0, 0.0, 0.5317], ["N", 0.1667, 0.3333, 0.5317], ["N", 0.3333, 0.6667, 0.5317], ["N", 0.3333, 0.1667, 0.5317], ["N", 0.5, 0.5, 0.5317], ["N", 0.6667, 0.8333, 0.5317], ["N", 0.5, 0.0, 0.5317], ["N", 0.6667, 0.3333, 0.5317], ["N", 0.8333, 0.6667, 0.5317], ["N", 0.8333, 0.1667, 0.5317], ["Ga", 0.0, 0.5, 0.4897], ["Ga", 0.1667, 0.8333, 0.4897], ["Ga", 0.0, 0.0, 0.4897], ["Ga", 0.1667, 0.3333, 0.4897], ["Ga", 0.3333, 0.6667, 0.4897], ["Ga", 0.3333, 0.1667, 0.4897], ["Ga", 0.5, 0.5, 0.4897], ["Ga", 0.6667, 0.8333, 0.4897], ["Ga", 0.5, 0.0, 0.4897], ["Ga", 0.6667, 0.3333, 0.4897], ["Ga", 0.8333, 0.6667, 0.4897], ["Ga", 0.8333, 0.1667, 0.4897], ["N", 0.1667, 0.6667, 0.476], ["N", 0.3333, 1.0, 0.476], ["N", 0.1667, 0.1667, 0.476], ["N", 0.3333, 0.5, 0.476], ["N", 0.5, 0.8333, 0.476], ["N", 0.5, 0.3333, 0.476], ["N", 0.6667, 0.6667, 0.476], ["N", 0.8333, 1.0, 0.476], ["N", 0.6667, 0.1667, 0.476], ["N", 0.8333, 0.5, 0.476], ["N", 0.0, 0.8333, 0.476], ["N", 1.0, 0.3333, 0.476], ["Ga", 0.1667, 0.6667, 0.4341], ["Ga", 0.3333, 1.0, 0.4341], ["Ga", 0.1667, 0.1667, 0.4341], ["Ga", 0.3333, 0.5, 0.4341], ["Ga", 0.5, 0.8333, 0.4341], ["Ga", 0.5, 0.3333, 0.4341], ["Ga", 0.6667, 0.6667, 0.4341], ["Ga", 0.8333, 1.0, 0.4341], ["Ga", 0.6667, 0.1667, 0.4341], ["Ga", 0.8333, 0.5, 0.4341], ["Ga", 0.0, 0.8333, 0.4341], ["Ga", 1.0, 0.3333, 0.4341], ["N", 0.0, 0.5, 0.4204], ["N", 0.1667, 0.8333, 0.4204], ["N", 0.0, 0.0, 0.4204], ["N", 0.1667, 0.3333, 0.4204], ["N", 0.3333, 0.6667, 0.4204], ["N", 0.3333, 0.1667, 0.4204], ["N", 0.5, 0.5, 0.4204], ["N", 0.6667, 0.8333, 0.4204], ["N", 0.5, 0.0, 0.4204], ["N", 0.6667, 0.3333, 0.4204], ["N", 0.8333, 0.6667, 0.4204], ["N", 0.8333, 0.1667, 0.4204], ["Ga", 0.0, 0.5, 0.3785], ["Ga", 0.1667, 0.8333, 0.3785], ["Ga", 0.0, 0.0, 0.3785], ["Ga", 0.1667, 0.3333, 0.3785], ["Ga", 0.3333, 0.6667, 0.3785], ["Ga", 0.3333, 0.1667, 0.3785], ["Ga", 0.5, 0.5, 0.3785], ["Ga", 0.6667, 0.8333, 0.3785], ["Ga", 0.5, 0.0, 0.3785], ["Ga", 0.6667, 0.3333, 0.3785], ["Ga", 0.8333, 0.6667, 0.3785], ["Ga", 0.8333, 0.1667, 0.3785], ["N", 0.1667, 0.6667, 0.3648], ["N", 0.3333, 1.0, 0.3648], ["N", 0.1667, 0.1667, 0.3648], ["N", 0.3333, 0.5, 0.3648], ["N", 0.5, 0.8333, 0.3648], ["N", 0.5, 0.3333, 0.3648], ["N", 0.6667, 0.6667, 0.3648], ["N", 0.8333, 1.0, 0.3648], ["N", 0.6667, 0.1667, 0.3648], ["N", 0.8333, 0.5, 0.3648], ["N", 0.0, 0.8333, 0.3648], ["N", 1.0, 0.3333, 0.3648], ["H", 0.3333, 1.0, 0.3429], ["H", 0.1667, 0.1667, 0.3429], ["H", 0.3333, 0.5, 0.3429], ["H", 0.5, 0.8333, 0.3429], ["H", 0.6667, 0.6667, 0.3429], ["H", 0.6667, 0.1667, 0.3429], ["H", 0.8333, 0.5, 0.3429], ["H", 0.0, 0.8333, 0.3429], ["H", 1.0, 0.3333, 0.3429], ["Ga", 0.997, 0.4947, 0.9985], ["Ga", 0.1674, 0.837, 0.998], ["Ga", 0.9881, 0.9897, 0.0008], ["Ga", 0.1512, 0.3155, 0.9975], ["Ga", 0.3412, 0.667, 0.0007], ["Ga", 0.3319, 0.1614, 0.0005], ["Ga", 0.4915, 0.4962, 0.0021], ["Ga", 0.6461, 0.822, 0.0012], ["Ga", 0.503, 0.0012, 0.0019], ["Ga", 0.6715, 0.3353, 0.0046], ["Ga", 0.8252, 0.6623, 0.9966], ["Ga", 0.8285, 0.1618, 0.0008], ["N", 0.1687, 0.6671, 0.0104], ["N", 0.3345, 0.999, 0.014], ["N", 0.1629, 0.1563, 0.0132], ["N", 0.3188, 0.4865, 0.0132], ["N", 0.4944, 0.8352, 0.017], ["N", 0.4971, 0.3298, 0.0142], ["N", 0.6616, 0.6633, 0.0133], ["N", 0.8187, 0.9913, 0.0145], ["N", 0.6681, 0.1674, 0.0154], ["N", 0.8358, 0.5064, 0.0142], ["N", 0.9944, 0.825, 0.0122], ["N", 0.9961, 0.3274, 0.0142], ["Ga", 0.167, 0.667, 0.0541], ["Ga", 0.3335, 0.9997, 0.0556], ["Ga", 0.1664, 0.166, 0.0552], ["Ga", 0.3299, 0.4973, 0.0552], ["Ga", 0.4999, 0.8339, 0.0572], ["Ga", 0.499, 0.3324, 0.0561], ["Ga", 0.6675, 0.667, 0.0555], ["Ga", 0.831, 0.9993, 0.0558], ["Ga", 0.6675, 0.1661, 0.0565], ["Ga", 0.8352, 0.5027, 0.0556], ["Ga", 0.9989, 0.8314, 0.0546], ["Ga", 0.0001, 0.3328, 0.0553], ["N", 0.0, 0.5, 0.0693], ["N", 0.1667, 0.8333, 0.0693], ["N", 0.0, 0.0, 0.0693], ["N", 0.1667, 0.3333, 0.0693], ["N", 0.3333, 0.6667, 0.0693], ["N", 0.3333, 0.1667, 0.0693], ["N", 0.5, 0.5, 0.0693], ["N", 0.6667, 0.8333, 0.0693], ["N", 0.5, 0.0, 0.0693], ["N", 0.6667, 0.3333, 0.0693], ["N", 0.8333, 0.6667, 0.0693], ["N", 0.8333, 0.1667, 0.0693], ["Ga", 0.0, 0.5, 0.1113], ["Ga", 0.1667, 0.8333, 0.1113], ["Ga", 0.0, 0.0, 0.1113], ["Ga", 0.1667, 0.3333, 0.1113], ["Ga", 0.3333, 0.6667, 0.1113], ["Ga", 0.3333, 0.1667, 0.1113], ["Ga", 0.5, 0.5, 0.1113], ["Ga", 0.6667, 0.8333, 0.1113], ["Ga", 0.5, 0.0, 0.1113], ["Ga", 0.6667, 0.3333, 0.1113], ["Ga", 0.8333, 0.6667, 0.1113], ["Ga", 0.8333, 0.1667, 0.1113], ["N", 0.1667, 0.6667, 0.125], ["N", 0.3333, 1.0, 0.125], ["N", 0.1667, 0.1667, 0.125], ["N", 0.3333, 0.5, 0.125], ["N", 0.5, 0.8333, 0.125], ["N", 0.5, 0.3333, 0.125], ["N", 0.6667, 0.6667, 0.125], ["N", 0.8333, 1.0, 0.125], ["N", 0.6667, 0.1667, 0.125], ["N", 0.8333, 0.5, 0.125], ["N", 0.0, 0.8333, 0.125], ["N", 1.0, 0.3333, 0.125], ["Ga", 0.1667, 0.6667, 0.1669], ["Ga", 0.3333, 1.0, 0.1669], ["Ga", 0.1667, 0.1667, 0.1669], ["Ga", 0.3333, 0.5, 0.1669], ["Ga", 0.5, 0.8333, 0.1669], ["Ga", 0.5, 0.3333, 0.1669], ["Ga", 0.6667, 0.6667, 0.1669], ["Ga", 0.8333, 1.0, 0.1669], ["Ga", 0.6667, 0.1667, 0.1669], ["Ga", 0.8333, 0.5, 0.1669], ["Ga", 0.0, 0.8333, 0.1669], ["Ga", 1.0, 0.3333, 0.1669], ["N", 0.0, 0.5, 0.1806], ["N", 0.1667, 0.8333, 0.1806], ["N", 0.0, 0.0, 0.1806], ["N", 0.1667, 0.3333, 0.1806], ["N", 0.3333, 0.6667, 0.1806], ["N", 0.3333, 0.1667, 0.1806], ["N", 0.5, 0.5, 0.1806], ["N", 0.6667, 0.8333, 0.1806], ["N", 0.5, 0.0, 0.1806], ["N", 0.6667, 0.3333, 0.1806], ["N", 0.8333, 0.6667, 0.1806], ["N", 0.8333, 0.1667, 0.1806], ["Ga", 0.0, 0.5, 0.2225], ["Ga", 0.1667, 0.8333, 0.2225], ["Ga", 0.0, 0.0, 0.2225], ["Ga", 0.1667, 0.3333, 0.2225], ["Ga", 0.3333, 0.6667, 0.2225], ["Ga", 0.3333, 0.1667, 0.2225], ["Ga", 0.5, 0.5, 0.2225], ["Ga", 0.6667, 0.8333, 0.2225], ["Ga", 0.5, 0.0, 0.2225], ["Ga", 0.6667, 0.3333, 0.2225], ["Ga", 0.8333, 0.6667, 0.2225], ["Ga", 0.8333, 0.1667, 0.2225], ["N", 0.1667, 0.6667, 0.2362], ["N", 0.3333, 1.0, 0.2362], ["N", 0.1667, 0.1667, 0.2362], ["N", 0.3333, 0.5, 0.2362], ["N", 0.5, 0.8333, 0.2362], ["N", 0.5, 0.3333, 0.2362], ["N", 0.6667, 0.6667, 0.2362], ["N", 0.8333, 1.0, 0.2362], ["N", 0.6667, 0.1667, 0.2362], ["N", 0.8333, 0.5, 0.2362], ["N", 0.0, 0.8333, 0.2362], ["N", 1.0, 0.3333, 0.2362], ["H", 0.3333, 1.0, 0.2581], ["H", 0.1667, 0.1667, 0.2581], ["H", 0.3333, 0.5, 0.2581], ["H", 0.5, 0.8333, 0.2581], ["H", 0.6667, 0.6667, 0.2581], ["H", 0.6667, 0.1667, 0.2581], ["H", 0.8333, 0.5, 0.2581], ["H", 0.0, 0.8333, 0.2581], ["H", 1.0, 0.3333, 0.2581], ["O", 0.6202, 0.9418, 0.9145], ["O", 0.2931, 0.4609, 0.9241], ["O", 0.3107, 0.5384, 0.8681], ["O", 0.1905, 0.8998, 0.9609], ["O", 0.2214, 0.3182, 0.7312], ["O", 0.0165, 0.5572, 0.6409], ["O", 0.3074, 0.094, 0.8604], ["Al", 0.1524, 0.1453, 0.6542], ["Si", 0.5554, 0.0258, 0.9314], ["O", 0.4086, 0.3611, 0.8317], ["Si", 0.5569, 0.7875, 0.9011], ["O", 0.8499, 0.0653, 0.8609], ["Al", 0.4396, 0.5777, 0.9433], ["O", 0.4232, 0.9847, 0.7883], ["O", 0.3022, 0.5936, 0.7354], ["O", 0.8442, 0.1536, 0.6415], ["Al", 0.2291, 0.2027, 0.7609], ["O", 0.3436, 0.9054, 0.736], ["O", 0.8085, 0.4415, 0.8153], ["Si", 0.5608, 0.1022, 0.8025], ["Si", 0.3428, 0.4282, 0.8116], ["Al", 0.9254, 0.8407, 0.7455], ["Si", 0.1799, 0.6763, 0.6512], ["Si", 0.6683, 0.8383, 0.7706], ["O", 0.1073, 0.1651, 0.6876], ["O", 0.6381, 0.4486, 0.7778], ["O", 0.5537, 0.0001, 0.965], ["Si", 0.9048, 0.5577, 0.7229], ["O", 0.2354, 0.0704, 0.7811], ["O", 0.7468, 0.9042, 0.802], ["O", 0.8525, 0.6636, 0.6404], ["O", 0.2106, 0.6883, 0.6843], ["O", 0.0787, 0.9259, 0.7286], ["O", 0.4673, 0.0206, 0.6401], ["Al", 0.7959, 0.075, 0.8269], ["Si", 0.1725, 0.0443, 0.8802], ["Al", 0.5298, 0.341, 0.9513], ["Si", 0.0532, 0.2888, 0.7917], ["Al", 0.3617, 0.4749, 0.7437], ["O", 0.6038, 0.6799, 0.9211], ["O", 0.6539, 0.1922, 0.922], ["O", 0.8536, 0.4129, 0.9093], ["O", 0.3523, 0.3883, 0.7767], ["Al", 0.2522, 0.9839, 0.7216], ["O", 0.1109, 0.1486, 0.8759], ["Si", 0.4545, 0.2955, 0.7122], ["Si", 0.0899, 0.2682, 0.7088], ["O", 0.3961, 0.7083, 0.9129], ["Al", 0.1529, 0.5757, 0.7559], ["O", 0.6737, 0.3328, 0.9651], ["O", 0.5673, 0.7764, 0.8677], ["O", 0.512, 0.506, 0.6391], ["O", 0.6219, 0.6786, 0.7649], ["Si", 0.9418, 0.5136, 0.8362], ["Si", 0.2162, 0.7406, 0.8141], ["Al", 0.8231, 0.9961, 0.6543], ["O", 0.3729, 0.5303, 0.6836], ["O", 0.102, 0.2432, 0.9607], ["O", 0.6248, 0.4445, 0.9202], ["O", 0.9921, 0.2846, 0.8979], ["Si", 0.2726, 0.5535, 0.9], ["O", 0.3805, 0.1701, 0.9584], ["O", 0.3991, 0.9882, 0.9221], ["O", 0.8276, 0.653, 0.735], ["Si", 0.6738, 0.3554, 0.7964], ["O", 0.163, 0.851, 0.8135], ["Si", 0.3961, 0.8697, 0.7641], ["O", 0.577, 0.2613, 0.714], ["O", 0.1255, 0.5546, 0.9002], ["O", 0.5934, 0.3086, 0.8685], ["Si", 0.3219, 0.9917, 0.6529], ["O", 0.8823, 0.5503, 0.6884], ["Al", 0.2493, 0.5654, 0.6976], ["O", 0.8396, 0.1692, 0.959], ["O", 0.9015, 0.2155, 0.8064], ["Si", 0.1152, 0.956, 0.8002], ["Si", 0.8574, 0.5332, 0.654], ["Al", 0.4471, 0.2474, 0.848], ["O", 0.0597, 0.6326, 0.7356], ["O", 0.4797, 0.4601, 0.9627], ["O", 0.4072, 0.3141, 0.6804], ["O", 0.9237, 0.9728, 0.9647], ["O", 0.8243, 0.6853, 0.8995], ["O", 0.8206, 0.4086, 0.7377], ["Si", 0.9653, 0.1352, 0.8856], ["Si", 0.8036, 0.0403, 0.7207], ["O", 0.8118, 0.7513, 0.8448], ["Si", 0.3875, 0.4298, 0.6611], ["O", 0.2404, 0.3252, 0.641], ["O", 0.2634, 0.7264, 0.7795], ["O", 0.7968, 0.9167, 0.7456], ["O", 0.0704, 0.1711, 0.775], ["Al", 0.4191, 0.6759, 0.8454], ["O", 0.954, 0.8392, 0.7832], ["O", 0.6642, 0.2203, 0.7768], ["O", 0.0795, 0.5871, 0.8167], ["O", 0.2944, 0.9973, 0.6856], ["O", 0.9391, 0.3968, 0.857], ["O", 0.691, 0.8488, 0.6387], ["O", 0.2816, 0.6345, 0.6355], ["O", 0.9484, 0.1794, 0.7267], ["O", 0.0363, 0.9965, 0.8239], ["Al", 0.8163, 0.3195, 0.9463], ["O", 0.0948, 0.406, 0.6968], ["O", 0.2112, 0.0571, 0.9144], ["O", 0.7972, 0.9694, 0.6912], ["O", 0.4694, 0.694, 0.9713], ["O", 0.5373, 0.8588, 0.7646], ["O", 0.9627, 0.4562, 0.9616], ["O", 0.3392, 0.773, 0.8353], ["O", 0.3307, 0.1707, 0.7318], ["Al", 0.6558, 0.5553, 0.7503], ["O", 0.5049, 0.4535, 0.7284], ["Si", 0.7205, 0.6218, 0.9258], ["Al", 0.6906, 0.2365, 0.7356], ["Al", 0.6752, 0.3348, 0.8991], ["Si", 0.9084, 0.7421, 0.8694], ["O", 0.6305, 0.0516, 0.8248], ["O", 0.9205, 0.0547, 0.9163], ["Al", 0.8701, 0.8593, 0.816], ["Si", 0.9554, 0.1153, 0.9488], ["O", 0.7393, 0.3852, 0.6416], ["O", 0.2732, 0.0977, 0.6378], ["O", 0.1997, 0.83, 0.6393], ["O", 0.0526, 0.8817, 0.8761], ["O", 0.5393, 0.2301, 0.8156], ["O", 0.9432, 0.624, 0.8585], ["O", 0.9932, 0.019, 0.6395], ["O", 0.0754, 0.416, 0.7709], ["Si", 0.2879, 0.0192, 0.9387], ["O", 0.4279, 0.5963, 0.8138], ["Si", 0.9823, 0.4201, 0.8905], ["O", 0.7816, 0.6496, 0.9574], ["O", 0.1758, 0.36, 0.8163], ["O", 0.6882, 0.0816, 0.7291]]}, "definitions": "The barrier for holes is the channel's valence edge less the insulator's, and that for electrons is the insulator's conduction edge less the channel's. By our own rule, the glass's valence edge passes over one filled level for every 20 anions, which in oxides usually puts it 0.2 to 0.7 eV under the highest, and with nitrogen can put it further. Its conduction edge passes over up to as many empty levels that are spread over fewer than ten atoms.", "notes_on_the_results": {"known_limit": "Against 12 measured cases on GaN and SiC, ten of this method's conduction edges were within about 0.8 eV, as often high as low. MgO's was about 3 eV too low, and that of an oxide of Al and Ti 1.5 eV too high. So a change in the barrier for electrons between insulators was no better than predicting none. "}, "run_times": ["r²SCAN and HSE06 on the channel's crystal (4 atoms): 11 s on 16 vCPUs (Intel Xeon).", "melt, quench and vibrations of the glass with PET-MAD, 6 runs (112 atoms): 2,626 to 3,510 s each on 4 vCPUs (AMD EPYC).", "r²SCAN relaxation of the glass in the DFT code, 6 runs (112 atoms): 91 to 248 s each on 16 vCPUs (AMD EPYC, Intel Xeon).", "levels of the glass in the DFT code, once with HSE06 and twice with dielectric-dependent PBE0, 6 runs (112 atoms): 170 to 353 s each on 16 vCPUs (AMD EPYC, Intel Xeon).", "melt and quench of the insulator on the channel with PET-MAD, 10 runs (303 atoms): 1,277 to 1,824 s each on 16 vCPUs (AMD EPYC).", "r²SCAN relaxation of the stack in the DFT code, 10 runs (393 atoms): 343 to 1,706 s each on 16 vCPUs (AMD EPYC, Intel Xeon)."]}